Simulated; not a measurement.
{"formula": "Ti5P3O", "space_group": "P6_3/mcm", "property": "optical response and colour of a metal", "method": {"name": "r²SCAN", "program": "dft", "known_error": "In our tests on 21 metals, its reflectance near 633 nm missed the measured one by 4 percentage points in the median, but by 19 to 28 in copper, TiN and AuAl₂, and in an earlier test by 38 in VN."}, "notes": ["The spectrum is that of independent particles, without local fields or spin–orbit coupling. The free electrons' damping isn't calculated, but taken as 0.1 eV. The transitions between bands are smeared by 0.1 eV, and their lifetimes, which would smooth peaks and dips, are left out.", "A reflectance is a flat surface's at normal incidence, and the colour is that of its mirror reflection in daylight. They and ε are means over polarisations. The film is free-standing and has that mean ε, and the sunlight is AM1.5G. The sphere is far smaller than the wavelength, and a value for a range is a mean over photon energy.", "The lowest plasmon is taken as the first energy at which ε₁ rises through zero with an ε₂ under 2, or under 5 if that zero is sharp. The strongest peak of energy loss can lie far higher. Over 8 eV ε₁ often grazes zero, so the plasmon can be many eV wide, and another zero could have counted. Its energy hasn't been tested against measurement."], "values": {"unscreened_plasma_energy_of_free_electrons_eV": 2.75, "least_unscreened_plasma_energy_over_polarisations_eV": 2.31, "polarisation_of_plasmon_and_onset": "along c", "lowest_plasmon_eV": 19.25, "interband_onset_eV": null, "reflectance_percent": {"450 nm": 44, "550 nm": 55, "633 nm": 62, "650 nm": 63}, "permittivity_at_633_nm": {"ε1": -7.9, "ε2": 19}, "interband_ε2": {"0.5 eV": 71, "0.75 eV": 53, "1 eV": 49, "1.25 eV": 42, "1.5 eV": 34, "2 eV": 18, "3 eV": 11, "5 eV": 11}, "plasmonic_quality_−ε1/ε2_at_633_nm": 0.41, "colour_CIELAB": {"L*": 79, "a*": 2, "b*": 11, "C*": 11}, "sunlight_absorbed_by_an_opaque_piece_percent": 40, "daylight_through_a_10_nm_film_percent": 28, "width_of_hyperbolic_range_eV": 0.0, "absorption_of_a_small_sphere_in_water_um2_per_um3": {"400 to 700 nm": 19, "700 to 1350 nm": 4.0}, "mean_interband_ε2_from_800_to_2500_nm": 48}, "structure": {"cell": {"a": 7.169, "c": 5.2}, "sites": [["Ti", "4d", "1/3", "2/3", 0], ["Ti", "6g", 0.2417, 0, 0.25], ["P", "6g", 0.6004, 0, 0.25], ["O", "2b", 0, 0, 0]], "relaxed_in": "r²SCAN", "starting_structure": "a guess, made by putting other elements into another crystal's structure, and relaxing or resizing it with learned potentials"}, "ground_state": {"method": "r²SCAN", "program": "dft", "energy_above_hull_meV_per_atom": 6, "magnetic_order": "none"}, "notes_on_the_results": {"notes": ["The free electrons' plasma energy is 2.75 eV (2.3 across c and 3.5 along c). The plasmon is given for light polarised along c, where the crystal conducts best. That polarisation's ε₁ first rises through zero at 1.16 eV, but with an ε₂ of 33 that is too damped to count as a plasmon. The lowest zero that is sharp, or has little loss, is the plasmon at 19.25 eV.", "For light polarised along c, the ε₂ of the transitions between bands is already over 1 at 0.3 eV, the lowest energy that is looked at, so no onset is given. A clear window, in which it stays under 1 just above the plasmon, is looked for only where the plasmon lies under 5 eV.", "At 633 nm, by axis, ε is −11 + 20i across c and −2.2 + 19i along c. Depending on the polarisation, it reflects 66% across c and 55% along c, a contrast of 11 points.", "The absorption of a small sphere of it in water has no strong, clear peak between 0.5 and 5 eV, but rises to 40 μm² per μm³ by 5 eV. The sphere's plasmon needs ε₁ near −3.5 and a small ε₂.", "From 3.89 eV to 5.83 eV, ε₁ is negative for one polarisation and positive for another, and that is the widest of several such stretches. But to count as hyperbolic it has to be larger in size than ε₂ in both, and no such range is 0.05 eV wide. Within that stretch it comes nearest at 4.48 eV, where ε is 2.8 + 10i across c and −2.4 + 12i along c."]}, "run_times": {"this_property": ["r²SCAN single point with independent-particle optics (18 atoms, 324 k-points, 206 bands, k·p interpolation between the k-points): 2.3 min on 4 vCPUs (AMD EPYC)."]}}